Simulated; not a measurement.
{"formula": "Cs4K2CuSi2O8", "space_group": "P4_2/mnm", "property": "refractive index and optical absorption", "method": {"name": "r²SCAN by independent particles, moved to HSE06's gap, without excitons, local fields, phonons or spin–orbit coupling", "program": "dft", "known_error": "We have no test on magnets, and in our tests on 54 other crystals with direct gaps over 1.2 eV, it missed the refractive index measured below the gap by 3% on average."}, "notes": ["In a magnet one shift for all transitions is crude, and those within an ion's own shell, which colour many such crystals, are missing.", "The onsets share the error of HSE06's gap. In our tests on nine magnetic oxides of copper, HSE06's gap was always wider than the measured one, by 1.4 eV on average.", "Coordinates of k are in the reciprocal axes of the conventional cell.", "The remaining notes are on the crystal's structure and ground state.", "r²SCAN can choose the wrong magnetic order, or give one to a crystal that really has none."], "caution": "The crystal's structure or ground state is in some doubt; see the notes after the results.", "structure": {"cell": {"a": 10.468, "c": 6.105}, "sites": [["Cs", "8i", 0.1382, 0.6143, 0], ["K", "4f", 0.3973, 0.3973, 0], ["Cu", "2a", 0, 0, 0], ["Si", "4f", 0.1756, 0.1756, 0], ["O", "8i", 0.1477, 0.3285, 0], ["O", "8j", 0.1015, 0.1015, 0.207]], "relaxed_in": "r²SCAN", "starting_structure": "a measured one from the Crystallography Open Database"}, "values": {"refractive_index_at_long_wavelengths": 1.66, "electronic_permittivity": 2.74, "refractive_index_at_589_nm": 1.68, "refractive_index_at_589_nm_by_polarisation": {"across c": 1.68, "along c": 1.66}, "birefringence_at_long_wavelengths": 0.018, "birefringence_at_589_nm": 0.022, "abbe_number": 45, "onset_of_direct_absorption_at_1_per_μm_eV": 4.46, "onset_above_band_gap_eV": 0.8, "onset_of_direct_absorption_at_10_per_μm_eV": 5.1, "direct_absorption_at_589_nm_per_μm": 0, "efficiency_of_an_ideal_solar_cell_0.5_μm_thick_by_direct_absorption_percent": 0.0}, "ground_state": {"method": "r²SCAN", "program": "dft", "energy_above_hull_meV_per_atom": 0, "magnetic_order": "ferromagnetic", "kind_of_order_is_decided_in_this_method": false}, "notes_on_the_results": {"notes": ["Every transition is moved up by 1.86 eV, which makes the least direct gap 4.19 eV, as in HSE06. The band gap in HSE06 is 3.66 eV, and without a phonon or the flip of a spin nothing is absorbed between the two.", "The transition across r²SCAN's least direct gap, at a point near k = (0, 0, 0.22), is forbidden or nearly so: its Kane energy 2|p|²/m is under 0.01 eV. The first transition at that point whose mean Kane energy is 1 eV or more lies 0.99 eV higher.", "The polarisations' onsets lie close together: their spread, from where one reaches 1 per μm to where all do, is 0.07 eV.", "Up to 11 eV, the mean ε₂, smoothed, has 5 peaks, of which the lowest in energy and the most prominent are 0.17 at 4.5 eV, 1.5 at 5.3 eV, 1.9 at 7.7 eV and 2.3 at 10.3 eV.", "The remaining notes are on the crystal's structure and ground state.", "The magnetic order is undecided, since the lowest states are too close to rank with confidence.", "The gap depends on the order: in r²SCAN and on the same k-points, another state, with opposed spins and no net moment, has a gap that is 0.07 eV wider.", "Without a U, the gap in r²SCAN of a compound with moments on an open d shell can be several times too narrow."]}, "run_times": {"this_property": ["HSE06 single point with band energies (34 atoms, 12 k-points, bands at 4 k-points, spin-polarised): 93 s on 32 vCPUs (AMD EPYC).", "r²SCAN single point with independent-particle optics, 2 runs (34 atoms, 72 k-points, spin-polarised): 77 s (1 k-point for the optics, 54 empty bands) and 21 min (129 empty bands) on 16 vCPUs (AMD EPYC).", "Together these used 6.8 vCPU-hours."]}}